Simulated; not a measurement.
{"formula": "Mg4ZrN4", "space_group": "P-1", "property": "point defect", "of": {"defect": "interstitial H"}, "method": {"name": "r²SCAN supercell at one k-point, searched from several starting structures in PBEsol, corrected for its size, and set against HSE06's band edges", "program": "VASP 6.6.1, with our DFT code for the band edges and the permittivity, and pydefect 0.10.1 for the correction"}, "notes": ["Charges from +1 to −1 were calculated, in a supercell of 72 atoms whose images lie 10.4 Å apart. There, at one mean-value k-point, away from Γ, VASP relaxed eleven defect structures with PBEsol, and then, with r²SCAN, the best at each charge that the defect held. A relaxation stops, often at its first step in the second functional, once it is predicted to gain under 4 meV more in the first or 8 meV in the second, and that gain is counted. One that runs out of steps may have up to 50 meV left. The size correction (after Kumagai and Oba) uses a static permittivity of 12.3 to 16.7 by axis.", "Only its likeliest places were calculated, so a lower one may have been missed. Only the nearest neighbours are listed, so longer bonds may be left out.", "The remaining notes are on the crystal's structure and ground state.", "The gap in r²SCAN is typically 20 to 30% too narrow, by our tests."], "caution": "Some of these results are doubtful; see the notes after them.", "values": {"stable_charges": null, "transition_levels": null, "formation_energy_with_fermi_level_at_valence_band_top_eV": null, "formation_energy_with_fermi_level_in_mid_gap_eV": null}, "structure": {"cell": {"a": 5.596, "b": 5.639, "c": 8.385, "alpha": 70.53, "beta": 81.18, "gamma": 67.37}, "sites": [["Mg", "2i", 0.2175, 0.3341, 0.2824], ["Mg", "2i", 0.2402, 0.5535, 0.9287], ["Mg", "2i", 0.2445, 0.9963, 0.0808], ["Mg", "2i", 0.2572, 0.7359, 0.5003], ["Zr", "2i", 0.2306, 0.1092, 0.7172], ["N", "2i", 0.0056, 0.0846, 0.3043], ["N", "2i", 0.0219, 0.3168, 0.8826], ["N", "2i", 0.3465, 0.3388, 0.4947], ["N", "2i", 0.4952, 0.8009, 0.8993]], "relaxed_in": "r²SCAN", "starting_structure": "a calculated one from the Materials Project"}, "ground_state": {"method": "r²SCAN", "program": "our DFT code", "energy_above_hull_meV_per_atom": 115, "magnetic_order": "none"}, "notes_on_the_results": {"notes": ["The band edges are HSE06's, by our DFT code, 2.4 eV apart. Aligned by the mean electrostatic potential, HSE06's valence-band top lies 0.59 eV below r²SCAN's, and its conduction-band bottom 0.04 eV below r²SCAN's, whose gap is 1.85 eV with the supercell's settings. Unless it is said below, a deep level stays put while those edges move, so its depth changes by that edge's shift.", "The defect's levels aren't settled, since at a charge of −1 the whole cell rearranged. Started from the same rearrangement, the perfect supercell gains nothing that matters in PBEsol, so the rearrangement is the defect's own, and reaches too far for this cell.", "The study goes on without counting those runs of the defect, so none of the numbers below is settled. As the Fermi level rises through the gap, the defect's charge goes from +1 to −1. (+1/−1) lies 1.87 eV above the valence-band top and 0.54 eV below the conduction-band bottom. It takes more than one electron at once (negative U), and there the charge 0 lies 0.51 eV higher by a hydrogen-like estimate. A missing state could only deepen the donor level.", "At a charge of +1, it has 1 N at 1.05 Å. At a charge of −1, it has 2 Mg at 1.90 to 1.99 Å and 1 Zr at 2.29 Å.", "Formation energy, not settled: 0.20 eV with the Fermi level in mid-gap (−1.00 eV at the valence-band top and 0.33 eV at the conduction-band bottom), under the conditions of growth that favour the defect most, with a chemical potential, counted from the element at 0 K, of −0.71 eV for H, in equilibrium with H₂ gas at 1000 K and 1 bar. Where the energy is below zero, the defect would form until it had moved the Fermi level. From H₂ gas at 1000 K and 1 bar, whatever else that would form, H⁺ costs −1.00 eV with the Fermi level at the valence-band top.", "At a charge of −1 at least one starting structure didn't settle, or rearranged the whole cell, and is left out.", "These further numbers aren't settled. Another state at a charge of −1 isn't counted, since the whole cell rearranged. If it is counted, then by r²SCAN's own states, at +1, 0 and −1, (+1/−1) lies 0.63 eV below the conduction-band bottom."], "on_the_method": {"known_error": "This sort of defect wasn't checked systematically, but donors' levels deeper than 0.1 eV were 0.4 eV from measured ones on average, and anion vacancies' 0.6 eV; formation energies were 0.5 eV off for Schottky and Frenkel pairs, nearly all in halides, and a like calculation of neutral oxygen vacancies was 0.8 eV off."}}, "run_times": {"this_property": ["Our DFT code, r²SCAN single point (18 atoms, 48 k-points): 8 s on 4 vCPUs (AMD EPYC 9R45).", "Our DFT code, HSE06 single point with band energies (18 atoms, 48 k-points, bands at 2 k-points): 1.9 min on 16 vCPUs (AMD EPYC).", "Our DFT code, r²SCAN single point with band energies (18 atoms, 90 k-points, bands at 4 k-points): 8 s on 16 vCPUs (AMD EPYC).", "Our DFT code, r²SCAN DFPT Γ-point phonons, permittivity and Born charges with their ground state (18 atoms, 75 k-points, further k-points of its own for the field's response): 71 s on 16 vCPUs (AMD EPYC).", "pydefect, finite-size charge corrections, 12 runs: 1 to 3 s each on 4 vCPUs, summing to 25 s.", "Its runs, timed or not, include those on the perfect crystal, and any on an element, but not those behind its hull of competing phases."]}}